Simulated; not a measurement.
{"formula": "BaAl2O4", "space_group": "P2_12_12_1", "property": "band gap under pressure", "method": {"name": "r²SCAN, from cells of slightly less and more volume with the shape and atoms relaxed, at 0 K", "program": "dft", "known_error": "In our tests of r²SCAN on nine mostly stiff crystals without moments, the gap's dE/d ln V was on average 1.0 eV from the measured one and its dE/dP 7 meV per GPa, though a soft crystal's error per GPa can be many times that."}, "notes": ["The remaining notes are on the crystal's structure and ground state.", "The gap in r²SCAN is typically 20 to 30% too narrow, by our tests."], "caution": "Some of these results are doubtful; see the notes after them.", "values": {"gap_slope_with_pressure_meV_per_GPa": 36.0, "gap_slope_with_log_volume_eV": -3.38, "least_direct_gap_slope_with_log_volume_eV": -3.48, "hydrostatic_bulk_modulus_GPa": 93.8}, "structure": {"cell": {"a": 5.226, "b": 8.827, "c": 9.04}, "sites": [["Ba", "4a", 0.0042, 0.004, 0.2523], ["Al", "4a", 0.0122, 0.3086, 0.9183], ["Al", "4a", 0.0154, 0.6993, 0.9166], ["O", "4a", 0.0705, 0.5038, 0.9209], ["O", "4a", 0.1416, 0.7634, 0.7482], ["O", "4a", 0.1826, 0.7734, 0.069], ["O", "4a", 0.1855, 0.775, 0.429]], "relaxed_in": "r²SCAN", "starting_structure": "a guess, made by putting other elements into another crystal's structure, and relaxing or resizing it with learned potentials"}, "ground_state": {"method": "r²SCAN", "program": "dft", "energy_above_hull_meV_per_atom": 0, "band_gap_eV": 4.69, "magnetic_order": "none"}, "notes_on_the_results": {"notes": ["With 2% less and more volume (steps of 0.02 in ln V), and the shape and atoms relaxed, the pressure changes by +1.96 and −1.79 GPa, which is a bulk modulus of 93.8 GPa. Each 1% of volume changes a by 0.34%, b by 0.28% and c by 0.38%.", "The r²SCAN gap changes by +67 meV when squeezed and by −68 meV when stretched, so dE/d ln V is −3.38 eV and dE/dP is 36.0 meV per GPa.", "The least direct gap changes by +68 meV when squeezed and by −72 meV when stretched, so its dE/d ln V is −3.48 eV and its dE/dP is 37.1 meV per GPa.", "Its elastic constants didn't settle whether the structure is mechanically stable, and these results are for it with its symmetry kept.", "The remaining notes are on the crystal's structure and ground state.", "The crystal's relaxation began in space group P2_1 with 28 atoms in the primitive cell, and ended within 0.03 Å of the higher symmetry of space group P2_12_12_1."]}, "run_times": {"this_property": ["r²SCAN relaxation in a fixed cell, 7 runs (28 atoms, 90 k-points): from 21 s (1 step) to 65 s (6 steps) on 16 vCPUs (AMD EPYC), summing to 4.7 min.", "r²SCAN single point with band energies, 3 runs (28 atoms, 24 k-points, bands at 57 k-points): 15 to 22 s each on 16 vCPUs (AMD EPYC), summing to 56 s.", "Together these used 91 vCPU-minutes."]}}